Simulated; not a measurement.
{"formula": "YF3", "space_group": "P-3c1", "property": "point defect", "of": {"defect": "interstitial Y"}, "method": {"name": "DD-RSH-CAM supercell at one k-point, with the atoms held where r²SCAN left them after a search in PBEsol, and corrected for its size", "program": "VASP 6.6.1, with our DFT code for the band gap and the permittivities, and pydefect 0.10.1 for the correction", "known_error": "This sort of defect wasn't checked systematically, but donors' levels deeper than 0.1 eV were 0.4 eV from measured ones on average, and anion vacancies' 0.2 eV."}, "notes": ["Charges from +3 to −1 were calculated, in a supercell of 72 atoms whose images lie 9.7 Å apart. There, at one mean-value k-point, away from Γ, VASP relaxed 17 defect structures with PBEsol, and then, with r²SCAN, the best at each charge that the defect held. A relaxation stops, often at its first step in the second functional, once it is predicted to gain under 4 meV more in the first or 8 meV in the second, and that gain is counted. One that runs out of steps may have up to 50 meV left. The size correction (after Kumagai and Oba) uses a static permittivity of 12.5 to 14.4 by axis.", "Each charge's spin was chosen at a k-point that splits degenerate levels, and in PBEsol unless another came close there, so a higher one may be the true one. Only its likeliest places were calculated, so a lower one may have been missed. Only the nearest neighbours are listed, so longer bonds may be left out.", "The remaining notes are on the crystal's structure and ground state.", "A real form can lie above another if it is made at high pressure or temperature. DFT can also misrank two forms, as r²SCAN puts rutile above anatase, and hcp Co above bcc.", "The gap of a halide in r²SCAN is typically 25 to 35% too narrow, by our tests."], "caution": "Some of these results are doubtful; see the notes after them.", "structure": {"cell": {"a": 6.765, "c": 6.95}, "sites": [["Y", "6f", 0.3458, 0, 0.25], ["F", "2a", 0, 0, 0.25], ["F", "4d", "1/3", "2/3", 0.1822], ["F", "12g", 0.0675, 0.3742, 0.9211]], "relaxed_in": "r²SCAN", "starting_structure": "a calculated one from the Materials Project"}, "values": {"host_band_gap_eV": 13.44, "stable_charges": [3, 2, 1, 0, -1], "transition_levels": [{"charges": "+3/+2", "above_valence_band_eV": 9.55, "below_conduction_band_eV": 3.89}, {"charges": "+2/+1", "above_valence_band_eV": 10.02, "below_conduction_band_eV": 3.43}, {"charges": "+1/0", "above_valence_band_eV": 11.11, "below_conduction_band_eV": 2.33}, {"charges": "0/-1", "above_valence_band_eV": 11.29, "below_conduction_band_eV": 2.16}]}, "ground_state": {"method": "r²SCAN", "program": "our DFT code", "energy_above_hull_meV_per_atom": 27, "magnetic_order": "none"}, "notes_on_the_results": {"notes": ["VASP then ran DD-RSH-CAM on five of the defect's structures and on the perfect cell, with the atoms held. Those are the states that were stable in r²SCAN or might become so, and the hybrid hasn't tested any other charge. The valence-band top is the perfect cell's highest level, moved by r²SCAN's step from its k-point to the true top, and the gap of 13.4 eV is DD-RSH-CAM's by our DFT code. DD-RSH-CAM's share of exact exchange falls from 100% at short range to 38% at long range, which is the inverse of the crystal's electronic permittivity, and is half way between at 0.3 Å.", "As the Fermi level rises through the gap, the defect's charge goes from +3 to +2, then +1, then 0, then −1. (+3/+2) lies 9.55 eV above the valence-band top and 3.89 eV below the conduction-band bottom. (+2/+1) lies 10.02 eV above the valence-band top and 3.43 eV below the conduction-band bottom. (+1/0) lies 11.11 eV above the valence-band top and 2.33 eV below the conduction-band bottom. (0/−1) lies 11.29 eV above the valence-band top and 2.16 eV below the conduction-band bottom.", "Counting from the valence-band top, the study from r²SCAN's energies, in HSE06's gap of 10.0 eV, has (+3/+2) at 6.94 eV; (+2/+1) at 7.29 eV; (+1/0) at 8.25 eV; (0/−1) at 8.47 eV. That puts (+3/+2) 3.08 eV, (+2/+1) 2.73 eV, (+1/0) 1.77 eV and (0/−1) 1.55 eV below HSE06's conduction-band bottom.", "At a charge of +3, it has 8 F at 2.13 to 2.23 Å. At a charge of +2, with one unpaired electron and 64% of the atoms' spin on one Y, it has 8 F at 2.19 to 2.31 Å. At a charge of +1, with two unpaired electrons and 60% of the atoms' spin on one Y, it has 8 F at 2.26 to 2.35 Å. At a charge of 0, with one unpaired electron and 42% of the atoms' spin on one Y, it has 8 F at 2.30 to 2.39 Å. At a charge of −1, it has 8 F at 2.34 to 2.42 Å.", "At a charge of +3, +1 and −1 at least one starting structure didn't settle, or rearranged the whole cell, and is left out.", "The charge 0 is stable by only 0.09 eV, which is within this method's error, so it may not be stable at all. In our tests on seven alkali halides, DD-RSH-CAM's gap was within 0.45 eV of the measured one in five, and 0.8 and 1.3 eV too wide in the two fluorides. So this gap may be too wide, and levels may lie nearer one edge or both than is given.", "The remaining notes are on the crystal's structure and ground state.", "The crystal lies 27 meV per atom above another structure of this formula, a measured one (COD 4124705) in space group Pnma."]}, "run_times": {"this_property": ["Our DFT code, r²SCAN DFPT permittivity and Born charges with their ground state (24 atoms, 48 k-points, further k-points of its own for the field's response): 10 s on 16 vCPUs (AMD EPYC).", "Our DFT code, RPA@r²SCAN dielectric matrix at one q-point with its ground state (24 atoms, 9 k-points, 1,149 empty bands, 150 eV screening cutoff): 32 s on 16 vCPUs (AMD EPYC).", "Our DFT code, DD-RSH-CAM single point (24 atoms, 18 k-points): 28 s on 16 vCPUs (AMD EPYC).", "Our DFT code, r²SCAN single point (24 atoms, 48 k-points): 8 s on 4 vCPUs (Intel Xeon 6975P-C).", "Our DFT code, HSE06 single point (24 atoms, 18 k-points): 24 s on 16 vCPUs (AMD EPYC).", "Our DFT code, r²SCAN single point with band energies (24 atoms, 5×5×5 k-mesh, bands at 4 k-points): 8 s on 4 vCPUs (AMD EPYC 9R45).", "Our DFT code, r²SCAN DFPT Γ-point phonons, permittivity and Born charges with their ground state (24 atoms, 48 k-points, further k-points of its own for the field's response): 49 s on 16 vCPUs (AMD EPYC).", "pydefect, finite-size charge corrections, 24 runs: 2 to 3 s each on 4 vCPUs (AMD EPYC), summing to 61 s.", "Its runs, timed or not, include those on the perfect crystal, and the semilocal search for the defect's structures."]}}